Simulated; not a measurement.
{"formula": "AgAsSe2", "space_group": "R-3m", "property": "formation and cohesive energy", "units": {"formation energy": "eV per atom", "cohesive energy": "eV per atom"}, "notes": ["The measured volume is a single paper's, mostly at room temperature, and other papers' can differ from it by 1 or 2%.", "These energies are for 0 K, without zero-point motion, and without spin–orbit coupling unless their method names it.", "The starting structure is a measured one from the Crystallography Open Database, with 4 atoms in the primitive cell.", "A method without structure_from relaxed the crystal itself. Its time sums all of its runs on this crystal, with any search of magnetic orders. A method with structure_from starts from that ground state, whose runs its time leaves out, and so does one with relaxed_again_from, which then relaxes the crystal by its own method. Runs on elements and free atoms, which many crystals share, are mostly left out too. Machines differ, so like runs' times can differ severalfold. K-points are counted before symmetry."], "calculated": {"the local density approximation": [{"method": "LDA", "program": "our DFT code", "notes": ["Its PAW files were made for PBE, and in tests two programs' LDA formation energies typically differed by 0.01 eV per atom, and by 0.02 in oxides."], "values": {"formation energy": -0.084}, "volume_above_measured_percent": -11.4, "vCPU_hours": 0.12, "longest_run": "Our DFT code, LDA single point with band energies (4 atoms, 500 k-points, bands at 970 k-points): 23 s on 4 vCPUs (Intel Xeon)"}], "GGAs": [{"method": "AM05", "program": "VASP 6.6.1", "values": {"formation energy": -0.074}, "volume_above_measured_percent": -8.5}, {"method": "BLYP", "program": "our DFT code", "values": {"formation energy": -0.006}, "volume_above_measured_percent": 5.1, "vCPU_hours": 0.16, "longest_run": "Our DFT code, BLYP single point with band energies (4 atoms, 500 k-points, bands at 838 k-points): 35 s on 4 vCPUs (Intel Xeon)"}, {"method": "PBE", "program": "VASP 6.6.1", "values": {"formation energy": -0.073}, "volume_above_measured_percent": -3.1}, {"method": "PBE", "program": "our DFT code", "values": {"formation energy": -0.074}, "volume_above_measured_percent": -3.2, "vCPU_hours": 0.11, "longest_run": "Our DFT code, PBE single point with band energies (4 atoms, 500 k-points, bands at 838 k-points): 20 s on 4 vCPUs (Intel Xeon)"}, {"method": "PBEsol", "program": "our DFT code", "values": {"formation energy": -0.09}, "volume_above_measured_percent": -8.8, "vCPU_hours": 0.16, "longest_run": "Our DFT code, PBEsol single point with band energies (4 atoms, 500 k-points, bands at 838 k-points): 32 s on 4 vCPUs (Intel Xeon)"}, {"method": "PBEsol", "program": "VASP 6.6.1", "values": {"formation energy": -0.089}, "volume_above_measured_percent": -8.7}, {"method": "revPBE", "program": "our DFT code", "values": {"formation energy": -0.008}, "volume_above_measured_percent": -0.5, "vCPU_hours": 0.29, "longest_run": "Our DFT code, revPBE relaxation (4 atoms, 2,704 k-points, 4 steps): 49 s on 16 vCPUs (Intel Xeon)"}, {"method": "RPBE", "program": "our DFT code", "values": {"formation energy": 0.01}, "volume_above_measured_percent": 0.6, "vCPU_hours": 0.19, "longest_run": "Our DFT code, RPBE single point with band energies (4 atoms, 500 k-points, bands at 838 k-points): 38 s on 4 vCPUs (Intel Xeon)"}], "GGAs with dispersion forces": [{"method": "BEEF-vdW", "program": "VASP 6.6.1", "values": {"formation energy": -0.05}, "volume_above_measured_percent": 0.6}, {"method": "optB86b-vdW", "program": "VASP 6.6.1", "values": {"formation energy": -0.082}, "volume_above_measured_percent": -5.4}, {"method": "optB88-vdW", "program": "VASP 6.6.1", "values": {"formation energy": -0.083}, "volume_above_measured_percent": -2.8}, {"method": "PBE+D3", "program": "our DFT code", "values": {"formation energy": -0.092}, "volume_above_measured_percent": -7.7, "vCPU_hours": 0.18, "longest_run": "Our DFT code, PBE+D3 single point with band energies (4 atoms, 500 k-points, bands at 838 k-points): 29 s on 4 vCPUs (Intel Xeon)"}, {"method": "rev-vdW-DF2", "program": "VASP 6.6.1", "values": {"formation energy": -0.083}, "volume_above_measured_percent": -5.0}, {"method": "revPBE+D3", "program": "our DFT code", "values": {"formation energy": -0.098}, "volume_above_measured_percent": -9.6, "vCPU_hours": 0.19, "longest_run": "Our DFT code, revPBE+D3 single point with band energies (4 atoms, 500 k-points, bands at 970 k-points): 32 s on 4 vCPUs (Intel Xeon)"}, {"method": "rVV10", "program": "VASP 6.6.1", "values": {"formation energy": -0.072}, "volume_above_measured_percent": 0.2}, {"method": "vdW-DF-cx", "program": "VASP 6.6.1", "values": {"formation energy": -0.084}, "volume_above_measured_percent": -7.3}, {"method": "vdW-DF2", "program": "VASP 6.6.1", "values": {"formation energy": -0.062}, "volume_above_measured_percent": 9.7}, {"method": "vdW-DF3-opt2", "program": "VASP 6.6.1", "values": {"formation energy": -0.085}, "volume_above_measured_percent": -5.5}], "meta-GGAs": [{"method": "LAK", "program": "VASP 6.6.1", "values": {"formation energy": -0.031}, "volume_above_measured_percent": 2.5}, {"method": "MS2", "program": "VASP 6.6.1", "values": {"formation energy": -0.034}, "volume_above_measured_percent": -7.7}, {"method": "OFR2", "program": "VASP 6.6.1", "notes": ["In our tests this functional took one or more elements, which it isn't run on, to energies that seem too low by over 0.1 eV per atom. A compound could do the same."], "values": {"formation energy": -0.094}, "volume_above_measured_percent": -7.7}, {"method": "revTPSS", "program": "VASP 6.6.1", "notes": ["In our tests this functional took one or more elements, which it isn't run on, to energies that seem too low by over 0.1 eV per atom. A compound could do the same."], "values": {"formation energy": -0.043}, "volume_above_measured_percent": -6.8}, {"method": "r²SCAN", "program": "our DFT code", "values": {"formation energy": -0.082, "cohesive energy": 2.78}, "volume_above_measured_percent": -4.8, "vCPU_hours": 0.08, "longest_run": "Our DFT code, r²SCAN relaxation (4 atoms, 256 k-points, 5 steps): 17 s on 4 vCPUs (Intel Xeon)", "notes_on_the_results": {"notes": ["Its formation energy is from fcc Ag (space group Fm-3m), black As (space group Cmce, not its usual form) and trigonal Se (space group P3_121)."]}}, {"method": "r²SCAN", "program": "VASP 6.6.1", "values": {"formation energy": -0.083, "cohesive energy": 2.78}, "volume_above_measured_percent": -4.9, "notes_on_the_results": {"notes": ["Its formation energy is from fcc Ag (space group Fm-3m), black As (space group Cmce, not its usual form) and trigonal Se (space group P3_121)."]}}, {"method": "r²SCAN", "program": "ABINIT 10.8.3", "values": {"formation energy": -0.08}, "volume_above_measured_percent": -5.0, "notes_on_the_results": {"notes": ["Its formation energy is from fcc Ag (space group Fm-3m), black As (space group Cmce, not its usual form) and trigonal Se (space group P3_121)."]}}, {"method": "r²SCAN+D3", "program": "our DFT code", "values": {"formation energy": -0.098}, "volume_above_measured_percent": -6.8, "vCPU_hours": 0.08, "longest_run": "Our DFT code, r²SCAN+D3 relaxation (4 atoms, 256 k-points, 5 steps): 17 s on 4 vCPUs (Intel Xeon)"}, {"method": "r²SCAN+D4", "program": "our DFT code", "values": {"formation energy": -0.098}, "volume_above_measured_percent": -6.2, "vCPU_hours": 0.072, "longest_run": "Our DFT code, r²SCAN+D4 single point (4 atoms, 108 k-points, spin-polarised): 9 s on 4 vCPUs (Intel Xeon)"}, {"method": "r²SCAN+rVV10", "program": "our DFT code", "values": {"formation energy": -0.099, "cohesive energy": 3.01}, "volume_above_measured_percent": -6.4, "vCPU_hours": 0.1, "longest_run": "Our DFT code, r²SCAN+rVV10 relaxation (4 atoms, 256 k-points, 5 steps): 28 s on 4 vCPUs (Intel Xeon)"}, {"method": "r²SCAN-L", "program": "VASP 6.6.1", "notes": ["In our tests this functional took one or more elements, which it isn't run on, to energies that seem too low by over 0.1 eV per atom. A compound could do the same."], "values": {"formation energy": -0.079}, "volume_above_measured_percent": -3.4}, {"method": "SCAN", "program": "VASP 6.6.1", "values": {"formation energy": -0.089}, "volume_above_measured_percent": -5.8}], "hybrid functionals": [{"method": "B3LYP", "program": "our DFT code", "values": {"formation energy": 0.004}, "volume_above_measured_percent": 2.3, "vCPU_hours": 1.0, "longest_run": "Our DFT code, B3LYP relaxation (4 atoms, 108 k-points, 7 steps): 69 s on 16 vCPUs (Intel Xeon)"}, {"method": "HSE06", "program": "our DFT code", "values": {"formation energy": -0.067}, "volume_above_measured_percent": -4.7, "vCPU_hours": 0.93, "longest_run": "Our DFT code, HSE06 single point with band energies (4 atoms, 196 k-points, bands at 6 k-points): 49 s on 16 vCPUs (AMD EPYC)"}, {"method": "HSE06", "program": "VASP 6.6.1", "values": {"formation energy": -0.065}, "volume_above_measured_percent": -4.9}, {"method": "HSE06+D3", "program": "our DFT code", "values": {"formation energy": -0.104}, "volume_above_measured_percent": -9.8, "vCPU_hours": 1.2, "longest_run": "Our DFT code, HSE06+D3 relaxation (4 atoms, 108 k-points, 5 steps): 67 s on 16 vCPUs (AMD EPYC)"}, {"method": "HSEsol", "program": "our DFT code", "values": {"formation energy": -0.096}, "volume_above_measured_percent": -8.3, "vCPU_hours": 1.6, "longest_run": "Our DFT code, HSEsol relaxation (4 atoms, 108 k-points, 5 steps): 2.8 min on 16 vCPUs (Intel Xeon)"}, {"method": "PBE0", "program": "our DFT code", "values": {"formation energy": -0.057}, "volume_above_measured_percent": -4.6, "vCPU_hours": 1.4, "longest_run": "Our DFT code, PBE0 single point (4 atoms, 108 k-points, spin-polarised): 76 s on 16 vCPUs (Intel Xeon)"}, {"method": "r²SCAN0", "program": "our DFT code", "values": {"formation energy": -0.068}, "volume_above_measured_percent": -5.3, "vCPU_hours": 1.0, "longest_run": "Our DFT code, r²SCAN0 relaxation (4 atoms, 108 k-points, 5 steps): 60 s on 16 vCPUs (AMD EPYC)"}, {"method": "r²SCANh", "program": "our DFT code", "values": {"formation energy": -0.076}, "volume_above_measured_percent": -5.0, "vCPU_hours": 0.84, "longest_run": "Our DFT code, r²SCANh relaxation (4 atoms, 108 k-points, 4 steps): 44 s on 16 vCPUs (AMD EPYC)"}]}}